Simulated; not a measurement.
{"material": "amorphous SiO₂/largely crystalline HfO₂ with an oxide layer of 50% Ge and 50% La", "family": "dipole layers between amorphous silica and largely crystalline hafnia", "design": {"dopant": "Ge", "codopant": "La", "share": 50}, "added_cations_1e14_per_cm2": {"Ge": 3.63, "La": 3.63}, "method": "Learned potentials made this structure. NEP89 quenched the two films, and PET-MAD relaxed them, and then, with every mass set to 25 u, melted the middle of the stack at 5000 K, held it at 3200 K for 4.5 ps, cooled it to 1400 K in 9 ps and then to 100 K, and relaxed it. r²SCAN at 500 eV (PAW, Γ point, dipole correction) then relaxed it for up to 12 steps, towards 0.12 eV/Å. Atoms tagged 0 stayed where the potentials put them, and those tagged 2 moved as one body. The undoped stacks' and crystalline oxides' values were calculated beforehand in the DFT code, with the same PAW files. A threshold shift is the vacuum step of a blank, which is the same stack with a layer of HfO₂, less this stack's.", "check_against_measurements": "This method missed its check: for six elements, differences between mean shifts were 0.32 V off, where 0.25 was allowed and predicting no change gives 0.44. That supports a large change's direction, and not its size. The other quantities are unchecked. No measured shift was compared for Ge.", "limits": "There is no silicon channel, gate metal or fixed charge, and the layer was put at the interface by hand. The potentials have no explicit long-range electrostatics. PET-MAD's energies favour large dipoles more than r²SCAN's do, so it probably exaggerates differences between layers. The slab's free faces can set its gap. The melt's height is fixed by an assumed volume for each oxide, which the added thickness mostly repeats.", "note": "This is one small glass. Its step scatters from glass to glass by 0.6 to 1.2 V, depending on the layer, so only the mean of many is a prediction. A state's shares are as the DFT code divides it among the atoms, and another division would give other shares.", "zero_of_the_shifts": "The blank only adds HfO₂ to HfO₂, which should shift nothing, yet its vacuum step lies 0.26 ± 0.05 V from that of the stack with no layer, for an unknown cause. So the zero of these shifts is unsure by about that much, and those from the blank were mostly more negative than the measured ones.", "threshold_shift_of_all_cells_V": {"mean": -0.325, "standard_error": 0.071, "cells": 128, "mean_from_the_stack_with_no_layer": -0.06}, "r2SCAN": {"vacuum_step_hafnia_less_silica_eV": -1.762, "slab_gap_eV": 4.045, "highest_filled_state_shares": {"O": 0.95, "Si": 0.03, "Hf": 0.0, "Ge": 0.0, "La": 0.02}, "lowest_empty_state_shares": {"O": 0.53, "Si": 0.01, "Hf": 0.25, "Ge": 0.17, "La": 0.04}, "threshold_shift_V": 0.118, "largest_force_left_eV_per_angstrom": 0.085, "dopants": {"Ge": {"effective_coordination_number": 3.99, "oxygen_bond_angstrom": 1.77, "share_of_its_oxygens_on_Si": 0.13, "share_of_its_oxygens_on_Hf": 0.6}, "La": {"effective_coordination_number": 5.23, "oxygen_bond_angstrom": 2.407, "share_of_its_oxygens_on_Si": 0.68, "share_of_its_oxygens_on_Hf": 0.37}}, "Si_O_Si_bridges": 41, "oxygens_on_one_Si": 14, "O_O_bonds": 0}, "structure_from_the_learned_potentials": {"cell_angstrom": [10.5, 10.5, 29.0], "elements": "O Si Si O O Si Si O O Si O O Si O O O O O Si O O O O O O O O O Si O O Si O O O Si Si O O O Si O O O Si O O Si O O Si Si Si O Si O O O O Si O O Si Si Si O Si Si O O O O O O Hf O Hf Hf O O O O Hf Hf O Hf O O O O O O Hf Hf O O Hf Hf O O Hf O O Hf Hf O O O O Hf Hf O O Hf O O Hf O O O O O Hf O O Hf O Hf O Hf O O O O Hf O O O Hf O O O O Hf O O O Ge La O O La O Ge O La La O O Ge O Ge O O O O", "tags": "0111010000010110100011110101010100000000111101111010001110010101110110011122112221212211122212112211221222211112112111221212121112222212112211211111111111111111111111", "positions_angstrom": [[0.079, 10.281, 7.55], [0.605, 7.376, 14.374], [7.138, 5.593, 10.876], [0.876, 3.544, 9.688], [1.404, 2.57, 7.346], [6.563, 2.986, 9.153], [5.028, 10.358, 6.914], [2.867, 2.865, 5.236], [10.083, 4.404, 7.57], [9.795, 4.608, 5.958], [2.537, 8.238, 8.318], [7.269, 1.961, 10.16], [1.362, 2.436, 5.725], [2.164, 8.614, 12.13], [8.658, 9.381, 11.809], [9.0, 10.304, 5.391], [8.016, 6.971, 10.516], [5.268, 10.115, 8.493], [1.043, 3.939, 8.146], [8.203, 4.44, 5.607], [8.535, 9.275, 9.181], [5.734, 6.252, 11.318], [0.813, 1.955, 11.732], [10.102, 1.092, 9.693], [4.459, 1.349, 6.611], [2.136, 5.521, 17.864], [0.972, 0.906, 5.334], [4.293, 8.129, 10.182], [0.024, 10.211, 5.912], [3.403, 2.494, 11.845], [4.045, 9.175, 6.381], [3.849, 1.78, 10.43], [6.815, 3.069, 7.39], [0.403, 8.743, 5.391], [2.076, 5.134, 7.751], [9.358, 0.05, 8.602], [3.682, 5.298, 7.973], [0.218, 3.483, 5.198], [10.279, 6.094, 5.508], [7.656, 1.917, 5.271], [4.325, 6.567, 10.677], [1.281, 6.815, 10.237], [7.594, 4.752, 12.207], [2.401, 1.413, 9.721], [0.621, 7.326, 6.131], [4.006, 5.496, 9.525], [4.466, 0.285, 10.886], [5.075, 9.538, 9.986], [0.825, 6.588, 12.952], [2.228, 7.192, 5.921], [1.83, 7.069, 11.754], [4.264, 2.882, 6.082], [7.805, 0.562, 6.136], [8.265, 0.832, 7.681], [7.889, 1.874, 15.896], [4.902, 2.626, 9.545], [6.918, 4.561, 9.635], [6.435, 10.212, 6.132], [4.238, 3.925, 7.339], [2.104, 2.132, 12.814], [4.31, 6.599, 7.219], [0.54, 9.178, 9.878], [3.308, 7.849, 6.93], [0.907, 1.982, 10.096], [1.082, 7.947, 9.018], [3.215, 0.278, 16.173], [7.058, 3.302, 5.819], [7.977, 8.616, 10.562], [3.256, 6.313, 11.869], [5.545, 3.432, 5.202], [0.199, 7.421, 7.716], [1.909, 8.262, 14.865], [9.931, 5.455, 18.044], [7.458, 5.78, 18.707], [4.291, 3.746, 22.276], [0.41, 3.749, 23.751], [5.687, 9.137, 19.639], [8.749, 7.256, 18.115], [5.707, 5.501, 21.794], [3.177, 5.496, 21.988], [2.851, 0.244, 23.799], [6.227, 4.725, 14.95], [6.955, 1.995, 23.377], [8.642, 0.004, 18.486], [8.428, 5.496, 21.989], [6.956, 8.994, 23.377], [4.5, 0.249, 20.255], [4.99, 7.221, 20.023], [9.817, 3.871, 20.148], [8.1, 7.244, 23.801], [5.66, 3.749, 23.749], [5.704, 1.999, 21.791], [4.504, 1.833, 15.832], [1.706, 8.993, 23.378], [1.832, 3.78, 19.92], [6.883, 3.461, 19.502], [1.706, 5.495, 23.379], [4.293, 7.246, 22.278], [9.979, 8.937, 18.105], [2.077, 8.692, 17.759], [1.706, 1.995, 23.377], [0.41, 0.248, 23.75], [9.827, 8.369, 14.199], [9.543, 3.746, 22.277], [9.542, 7.247, 22.277], [0.409, 7.25, 23.753], [0.455, 2.0, 21.793], [7.483, 8.655, 18.88], [9.982, 0.12, 20.145], [2.348, 7.092, 16.636], [0.769, 5.585, 19.702], [3.178, 8.995, 21.989], [4.069, 6.635, 15.727], [5.753, 5.38, 19.638], [8.101, 0.244, 23.8], [9.348, 1.959, 18.653], [5.51, 1.932, 19.652], [1.396, 2.709, 17.703], [2.851, 7.242, 23.801], [3.177, 1.997, 21.988], [4.415, 3.792, 20.07], [8.428, 8.996, 21.989], [0.793, 8.877, 19.66], [2.852, 3.745, 23.802], [9.126, 4.979, 14.531], [9.542, 0.246, 22.276], [1.884, 0.287, 19.114], [3.056, 3.719, 18.294], [6.884, 0.526, 19.335], [4.291, 0.246, 22.276], [5.659, 0.25, 23.75], [0.457, 5.5, 21.794], [8.428, 1.997, 21.987], [5.659, 7.249, 23.752], [8.572, 3.895, 18.526], [0.456, 8.999, 21.793], [6.338, 1.966, 16.416], [4.584, 9.423, 18.033], [6.956, 5.495, 23.378], [5.706, 8.999, 21.794], [9.786, 7.227, 20.07], [8.159, 7.653, 16.273], [8.102, 3.745, 23.801], [0.611, 2.055, 19.566], [1.836, 7.227, 19.973], [4.913, 5.021, 17.799], [0.712, 6.335, 15.638], [4.903, 5.121, 16.011], [0.264, 3.933, 15.604], [6.466, 9.243, 10.747], [7.092, 9.656, 14.206], [0.335, 9.984, 11.989], [4.914, 1.061, 14.065], [7.592, 5.33, 13.893], [2.178, 0.577, 13.308], [3.678, 9.537, 13.882], [7.006, 0.869, 12.595], [8.084, 1.922, 14.294], [8.495, 0.528, 16.586], [8.043, 8.295, 14.648], [7.257, 7.034, 13.704], [3.045, 10.226, 17.853], [4.172, 1.959, 18.076], [1.705, 3.121, 13.974], [8.592, 3.222, 16.584], [3.762, 3.735, 15.96]]}, "structure_after_r2SCAN": {"cell_angstrom": [10.5, 10.5, 29.0], "elements": "O Si Si O O Si Si O O Si O O Si O O O O O Si O O O O O O O O O Si O O Si O O O Si Si O O O Si O O O Si O O Si O O Si Si Si O Si O O O O Si O O Si Si Si O Si Si O O O O O O Hf O Hf Hf O O O O Hf Hf O Hf O O O O O O Hf Hf O O Hf Hf O O Hf O O Hf Hf O O O O Hf Hf O O Hf O O Hf O O O O O Hf O O Hf O Hf O Hf O O O O Hf O O O Hf O O O O Hf O O O Ge La O O La O Ge O La La O O Ge O Ge O O O O", "tags": "0111010000010110100011110101010100000000111101111010001110010101110110011122112221212211122212112211221222211112112111221212121112222212112211211111111111111111111111", "positions_angstrom": [[0.079, 10.281, 7.55], [0.927, 7.514, 14.289], [7.268, 5.545, 10.736], [0.91, 3.523, 9.68], [1.404, 2.57, 7.346], [6.605, 2.959, 9.074], [5.028, 10.358, 6.914], [2.867, 2.865, 5.236], [10.083, 4.404, 7.57], [9.795, 4.608, 5.958], [2.537, 8.238, 8.318], [7.374, 1.973, 10.082], [1.362, 2.436, 5.725], [2.295, 8.643, 11.939], [8.782, 9.306, 11.705], [9.0, 10.304, 5.391], [8.031, 6.953, 10.304], [5.268, 10.115, 8.493], [1.043, 3.939, 8.146], [8.203, 4.44, 5.607], [8.511, 9.272, 9.102], [5.858, 6.088, 11.332], [0.983, 1.932, 11.669], [10.129, 1.083, 9.694], [4.459, 1.349, 6.611], [2.729, 5.217, 17.269], [0.972, 0.906, 5.334], [4.466, 7.998, 10.103], [0.024, 10.211, 5.912], [3.572, 2.497, 11.622], [4.045, 9.175, 6.381], [3.923, 1.679, 10.269], [6.815, 3.069, 7.39], [0.403, 8.743, 5.391], [2.076, 5.134, 7.751], [9.358, 0.05, 8.602], [3.682, 5.298, 7.973], [0.218, 3.483, 5.198], [10.279, 6.094, 5.508], [7.656, 1.917, 5.271], [4.463, 6.453, 10.664], [1.363, 6.764, 10.185], [7.979, 4.726, 11.942], [2.45, 1.366, 9.586], [0.621, 7.326, 6.131], [4.063, 5.405, 9.52], [4.441, 0.168, 10.81], [5.138, 9.458, 9.947], [1.002, 6.629, 12.911], [2.228, 7.192, 5.921], [1.959, 7.079, 11.668], [4.264, 2.882, 6.082], [7.805, 0.562, 6.136], [8.265, 0.832, 7.681], [8.645, 1.59, 15.405], [5.0, 2.474, 9.383], [6.932, 4.531, 9.518], [6.435, 10.212, 6.132], [4.238, 3.925, 7.339], [2.349, 2.126, 12.645], [4.31, 6.599, 7.219], [0.493, 9.12, 9.878], [3.308, 7.849, 6.93], [0.977, 1.949, 10.034], [1.087, 7.926, 9.013], [3.949, 0.104, 15.723], [7.058, 3.302, 5.819], [8.041, 8.572, 10.485], [3.381, 6.323, 11.852], [5.545, 3.432, 5.202], [0.199, 7.421, 7.716], [2.387, 8.2, 14.624], [10.598, 5.128, 17.601], [8.186, 5.537, 18.232], [5.108, 3.488, 21.782], [1.226, 3.491, 23.256], [6.487, 8.873, 19.137], [9.498, 6.996, 17.594], [6.523, 5.243, 21.299], [3.994, 5.238, 21.494], [3.668, -0.013, 23.304], [6.773, 4.672, 14.568], [7.771, 1.737, 22.882], [9.405, -0.265, 18.018], [9.245, 5.238, 21.494], [7.772, 8.736, 22.882], [5.277, -0.021, 19.769], [5.746, 6.987, 19.553], [10.556, 3.599, 19.68], [8.917, 6.986, 23.306], [6.477, 3.491, 23.254], [6.52, 1.741, 21.296], [5.2, 1.67, 15.367], [2.523, 8.735, 22.883], [2.582, 3.561, 19.459], [7.592, 3.216, 19.026], [2.522, 5.237, 22.884], [5.109, 6.988, 21.783], [10.765, 8.671, 17.605], [2.935, 8.622, 17.405], [2.522, 1.737, 22.882], [1.226, -0.009, 23.255], [10.214, 8.587, 14.081], [10.359, 3.488, 21.782], [10.358, 6.989, 21.782], [1.226, 6.992, 23.258], [1.272, 1.742, 21.298], [8.319, 8.403, 18.502], [10.756, -0.148, 19.659], [2.892, 7.012, 16.317], [1.471, 5.325, 19.2], [3.995, 8.737, 21.494], [4.524, 6.48, 15.312], [6.491, 5.143, 19.141], [8.918, -0.014, 23.304], [10.091, 1.688, 18.191], [6.263, 1.669, 19.184], [2.134, 2.448, 17.263], [3.667, 6.985, 23.306], [3.994, 1.74, 21.493], [5.165, 3.526, 19.576], [9.244, 8.738, 21.494], [1.585, 8.671, 19.152], [3.668, 3.487, 23.307], [9.619, 4.942, 14.266], [10.358, -0.011, 21.781], [2.68, 0.128, 18.732], [3.756, 3.499, 17.825], [7.65, 0.295, 18.841], [5.107, -0.012, 21.781], [6.476, -0.008, 23.255], [1.273, 5.242, 21.299], [9.244, 1.739, 21.492], [6.476, 6.991, 23.257], [9.278, 3.595, 18.081], [1.272, 8.741, 21.298], [7.067, 1.757, 15.821], [5.428, 9.277, 17.534], [7.773, 5.237, 22.883], [6.523, 8.741, 21.299], [10.559, 6.962, 19.579], [8.572, 7.514, 15.933], [8.918, 3.487, 23.306], [1.371, 1.807, 19.078], [2.586, 6.95, 19.325], [5.541, 4.875, 17.359], [0.956, 6.561, 15.621], [5.424, 5.015, 15.581], [0.843, 4.036, 15.347], [6.538, 9.242, 10.731], [7.249, 9.604, 14.087], [0.444, 10.018, 12.014], [5.348, 1.073, 13.526], [8.131, 5.352, 13.592], [2.441, 0.602, 13.187], [4.045, 9.531, 13.453], [7.367, 0.9, 12.251], [8.914, 1.586, 13.814], [9.184, 0.234, 16.125], [8.369, 8.351, 14.406], [7.851, 7.053, 13.328], [3.918, 10.183, 17.463], [4.858, 1.641, 17.624], [2.13, 3.228, 13.731], [9.313, 2.93, 16.137], [4.415, 3.536, 15.558]]}, "run_times": ["melt and quench of 2 cells with the learned potential PET-MAD, 64 runs (166 atoms): 2,904 to 7,029 s each on 4 vCPUs (AMD EPYC, Intel Xeon).", "r²SCAN relaxation, 128 runs (166 atoms): 100 to 1,535 s each on 16 vCPUs (AMD EPYC, Intel Xeon).", "HSE06 single point, 4 runs (166 atoms): 404 to 807 s each on 16 vCPUs (AMD EPYC, Intel Xeon)."]}